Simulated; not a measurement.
{"formula": "Pt2Te2Se", "space_group": "R-3m", "property": "electric field gradients and quadrupole couplings", "method": {"name": "r²SCAN+rVV10", "program": "dft", "known_error": "In our tests on 74 crystals, 83 quadrupole couplings of various elements lay typically 10% from the measured ones, and within 25% four times in five, though small ones can be far off."}, "notes": ["The gradients are for atoms at rest. Vzz is the tensor's principal value of largest size. A site's number counts its element's sites in the structure's order.", "Spin–orbit coupling is left out, which can move the gradients at and beside Pt and Te. In our tests it moved some heavy elements' by next to nothing, and Bi's in Bi₂Se₃ by over half."], "caution": "Some of these results are doubtful; see the notes after them.", "values": {"sites": {"Pt1": {"Vzz_1e21_V_per_m2": null}, "Pt2": {"Vzz_1e21_V_per_m2": null}, "Te1": {"Vzz_1e21_V_per_m2": -9.14, "asymmetry": 0.0}, "Te2": {"Vzz_1e21_V_per_m2": -11.1, "asymmetry": 0.0}, "Se": {"Vzz_1e21_V_per_m2": -2.27, "asymmetry": 0.0, "Vzz_axis": "along c"}}}, "structure": {"cell": {"a": 3.923, "c": 51.3}, "sites": [["Pt", "6c", 0, 0, 0.0533], ["Pt", "6c", 0, 0, 0.1521], ["Te", "6c", 0, 0, 0.3602], ["Te", "6c", 0, 0, 0.4607], ["Se", "6c", 0, 0, 0.2551]], "relaxed_in": "r²SCAN+rVV10", "starting_structure": "a calculated one, made by putting other elements into a structure from the Materials Project or the Crystallography Open Database and relaxing it with the learned potential PET-OMat"}, "ground_state": {"method": "r²SCAN+rVV10", "program": "dft", "energy_above_hull_meV_per_atom": 23, "magnetic_order": "none"}, "notes_on_the_results": {"notes": ["In 10²¹ V/m², Vzz comes out as +7.29 (asymmetry 0.00) at Pt1 and +1.84 (asymmetry 0.00) at Pt2. That isn't given as a value, since it's what is left of large parts that cancel, on which our codes have disagreed.", "By Löwdin's projections, Se's p orbital along the axis of Vzz holds 1.46 electrons, and the two across it 1.45 each on average. These counts move charge from anions to cations, so they compare only between sites with like neighbours, and to about 0.03 electron. In our tests an imbalance of under 0.2 electron followed the gradient poorly.", "At Te1 and Te2, a coarser mesh of k-points may change the gradient by up to a quarter, or by 0.04 × 10²¹ V/m² where it is small."]}, "run_times": {"this_property": ["r²SCAN+rVV10 single point with electric field gradients, 2 runs (10 atoms): 13 s (1,024 k-points) and 24 s (1,936 k-points) on 16 vCPUs (AMD EPYC).", "r²SCAN+rVV10 single point (10 atoms, 400 k-points): 44 s on 4 vCPUs (Intel Xeon).", "Together these used 13 vCPU-minutes."]}}